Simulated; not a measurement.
{"formula": "ScSnO2F", "space_group": "P4mm", "property": "large polarons", "method": {"name": "r²SCAN, by Fröhlich's model and Feynman's solution of it, from the band masses, the Born charges and the vibrations at Γ", "program": "dft", "known_error": "In our tests on six simple semiconductors and halides, the electrons' coupling lay within 20% of the value that follows from measurements in five (listed by Devreese, arXiv:cond-mat/0004497) and was half of it in CuCl (whose measured phonon we took from memory), and holes, edges of d or f bands and compounds of Pb, Bi or Po weren't tested."}, "notes": ["Spin–orbit coupling is left out. Where an edge is made of the levels of Sn, other than s levels, it can change that carrier's mass severalfold, and the other values change with the mass.", "Masses are in electron masses, at the polar phonons' energy from each band edge, and α is the Fröhlich coupling. The model leaves out short-range forces, which can trap a carrier whatever its α.", "The remaining notes are on the crystal's structure and ground state.", "The gap in r²SCAN is typically 20 to 30% too narrow, by our tests."], "structure": {"cell": {"a": 3.947, "c": 4.719}, "sites": [["Sc", "1a", 0, 0, 0], ["Sn", "1b", 0.5, 0.5, 0.3815], ["O", "2c", 0.5, 0, 0.1313], ["F", "1a", 0, 0, 0.5843]], "relaxed_in": "r²SCAN", "starting_structure": "a calculated one from the Open Quantum Materials Database"}, "values": {"electron_frohlich_coupling": 1.81, "electron_polaron_binding_meV": 103, "electron_polaron_mass_m_e": 0.54, "hole_frohlich_coupling": 3.99, "hole_polaron_binding_meV": 234, "hole_polaron_mass_m_e": 4.9, "mean_longitudinal_polar_phonon_meV": 55}, "ground_state": {"method": "r²SCAN", "program": "dft", "energy_above_hull_meV_per_atom": 128, "magnetic_order": "none"}, "notes_on_the_results": {"notes": ["ε∞ is 4.44 and ε₀ is 27.0, and 1/ε∞ − 1/ε₀, as a mean over directions, is 0.182. The longitudinal polar modes that screen most lie between 20 and 81 meV. One mean stands for them only roughly.", "Electrons, at Z: the conductivity mass is 0.38, and α uses ⟨√m⟩² = 0.38. Summed over the polar modes, α is 1.81, and with a mean phonon of 56 meV the length √(ħ/2mω) is 13.5 Å. The polaron is bound by 103 meV, and its mass is 0.54.", "Holes, at R: the conductivity mass is 1.5, and α uses ⟨√m⟩² = 1.8. Summed over the polar modes, α is 3.99, and with a mean phonon of 55 meV the length √(ħ/2mω) is 6.1 Å. The polaron is bound by 234 meV, and its mass is 4.9. With the band's anisotropy, the coupling adds to the polaron's mass, to first order, as α = 5.25 would in a round band. By direction and band, the masses run from about 0.61 to 4.9 or more, so one mass stands for them only roughly.", "Each band within 0.12 eV of an edge is calculated out to 0.4 Å⁻¹ from it, and interpolated smoothly between the calculated directions. The conductivity mass is from the carriers' mean squared speed in those bands, by Boltzmann's weights. Their kT is set to two fifths of the phonons' energy, so that a parabolic band's current would be carried at that energy.", "For the coupling and the range of masses, a band is taken as a parabola in each direction, which understates α and the polaron's mass where it flattens further out. Where it doesn't reach the phonons' energy, the parabola is fitted where it comes nearest to that, and is rough. In the coupling, a split-off band counts by its Boltzmann factor at 300 K, or is left out if it's over 0.04 eV away and flat in some direction. A polaron's mass is the conductivity mass times the factor that Feynman's whole solution gives for the ellipsoid that best fits its band."]}, "run_times": {"this_property": ["r²SCAN DFPT Γ-point phonons, permittivity and Born charges with their ground state (5 atoms, 128 k-points, further k-points of its own for the field's response): 36 s on 4 vCPUs (Intel Xeon).", "r²SCAN single point with band energies, 5 runs (5 atoms, 128 k-points): from 5 s (bands at 8 k-points) to 9 s (bands at 56 k-points) on 4 vCPUs (Intel Xeon), summing to 34 s.", "r²SCAN single point with band energies, 3 runs (5 atoms, 128 k-points, bands at 8 k-points): 5 to 10 s each on 4 vCPUs (Intel Xeon), summing to 25 s.", "Together these used 6.3 vCPU-minutes."]}}